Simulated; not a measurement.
{"formula": "Zr2FeSb", "space_group": "P2_1/m", "property": "altermagnetism and spin splitting", "method": {"name": "r²SCAN", "program": "dft", "known_error": "Its classing of a given order agreed with a second analysis for all 137 antiferromagnets in our tests, so it is as sure as the calculated order and structure."}, "notes": ["The values leave out spin–orbit coupling.", "The remaining notes are on the crystal's structure and ground state.", "r²SCAN puts the magnetic metals Cr, Fe and Co too low in energy beside many of their compounds, so one that has been made can seem unstable, most of all where that element is among its competing phases.", "r²SCAN can give a metal moments that are too large, or that the real one lacks, and can choose the wrong order."], "structure": {"cell": {"a": 5.711, "b": 3.861, "c": 7.844, "beta": 109.74}, "sites": [["Zr", "2e", 0.179, 0.25, 0.4066], ["Zr", "2e", 0.7539, 0.25, 0.9437], ["Fe", "2e", 0.1167, 0.25, 0.79], ["Sb", "2e", 0.6201, 0.25, 0.2871]], "relaxed_in": "r²SCAN", "starting_structure": "a calculated one from the Alexandria database"}, "values": {"is_altermagnet": false, "largest_spin_moment_within_a_sphere_μB": 2.23}, "ground_state": {"method": "r²SCAN", "program": "dft", "energy_above_hull_meV_per_atom": 139, "magnetic_order": "antiferromagnetic"}, "notes_on_the_results": {"notes": ["In the calculated order, spins are parallel out to 3.86 Å, and opposed in all of the Fe–Fe pairs at 4.40 Å and in all at 4.70 Å. The real crystal's pattern can be another.", "It isn't an altermagnet, since a translation takes one spin's atoms to the other's, which makes the two spins' bands the same at every k-point. None of the orders that were searched is one."]}}